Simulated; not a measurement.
{"formula": "Gd2Cl3", "space_group": "C2/m", "property": "lattice thermal conductivity", "of": {"temperature_K": 600}, "method": {"name": "the phonons' Boltzmann equation with three-phonon, four-phonon and isotope scattering but none by spins, and wave-like tunnelling between branches, on forces from r²SCAN+rVV10", "program": "The DFT code, phono3py 4.13 and FourPhonon 1.3, with our own scripts for the force constants", "known_error": "In our test of r²SCAN near 300 K on 44 crystals that are bonded in three dimensions, it lay typically 13% above single crystals' measured values and 50% above polycrystals', and one in ten was off by a factor of 2. None of those was a metal or a magnet, or held hydrogen."}, "notes": ["The conductivity is a mean over directions, for the perfect lattice as it is at 0 K, whether or not that survives to this temperature.", "The forces are those of the antiferromagnetic state that was calculated, at 0 K. Heat that the spins carry is left out, and so is their scattering of phonons. That scattering would lower the lattice's part, above all where the spins are disordered. In our test at 300 K, MnF₂, MnO and MnTe, and NiO and Fe₂O₃ with a U, came out at 0.7 to 1.4 times their measured conductivities, but Cr₂O₃ at 3.4 times.", "The strongest bonds set the cubic forces' share, which says little of a loosely held atom.", "The carriers' medians are weighted by the heat that each mode carries, and that of the free path needn't be the product of the other two. These medians follow whichever modes still carry the heat, so more scattering can raise them.", "The carriers' speed along a direction is only its part that way, and the figures that name no direction are of the mean.", "Branches are counted from the lowest at each wavevector.", "The phonons' mesh has 1,050 wavevectors, and a listed mode's share of the heat is that of all its equivalent wavevectors together. The modes nearest Γ also stand for the longer waves that the mesh misses, so their shares, and those of the lowest frequencies, depend on the mesh.", "Tunnelling between branches is in the conductivity, and is left out of the shares of the heat and of the medians.", "An element's sites are numbered in the order in which the structure lists them.", "The heat capacity and the diffusivity too are the vibrations' alone.", "Wavevectors q are in the reciprocal axes of the conventional cell.", "The remaining notes are on the crystal's structure and ground state.", "r²SCAN+rVV10 can choose the wrong magnetic order, or give one to a crystal that really has none."], "caution": "Some of these results are doubtful; see the notes after them.", "values": {"conductivity_W_per_m_K": 1.7, "conductivity_by_axis_W_per_m_K": {"a": 1.1, "b": 2.6, "c": 0.99}, "principal_conductivities_W_per_m_K": [0.84, 1.6, 2.6], "isotopically_pure_conductivity_W_per_m_K": 1.7, "conductivity_in_100_nm_grains_W_per_m_K": 1.3, "conductivity_by_axis_within_one_100_nm_grain_W_per_m_K": {"a": 0.86, "b": 2.1, "c": 0.76}, "frequency_below_which_heat_is_carried_in_100_nm_grains_cm-1": {"50%": 50, "90%": 93}, "percent_of_heat_by_the_lowest_three_branches_in_100_nm_grains": 65, "lattice_thermal_diffusivity_mm2_per_s": 1.1, "isochoric_heat_capacity_MJ_per_m3_K": 1.54, "heat_carriers": {"median_free_path_nm": 15, "median_speed_km_per_s": 1.8, "median_lifetime_ps": 8.1, "percent_of_heat_capacity_that_carries_half_the_heat": 1.6}, "heat_carriers_along_the_best_direction": {"median_speed_km_per_s": 1.4, "median_lifetime_ps": 6.8, "percent_of_heat_capacity_that_carries_half_the_heat": 1.6}, "heat_carriers_along_the_worst_direction": {"median_speed_km_per_s": 1.1, "median_lifetime_ps": 10, "percent_of_heat_capacity_that_carries_half_the_heat": 0.51}, "frequency_below_which_heat_is_carried_cm-1": {"50%": 41, "90%": 90}, "percent_of_heat_by_frequency_cm-1": {"0 to 20": 18, "20 to 40": 30, "40 to 60": 19, "60 to 80": 18, "80 to 100": 9, "100 to 120": 2, "over 120": 3}, "percent_of_heat_by_branch": {"1": 19, "2": 25, "3": 28, "4": 5, "5": 5, "6": 4, "7 to 30": 15}, "modes_that_carry_the_most_heat": [{"branch": 3, "at": "q = (0, 1/15, 0)", "equivalent_wavevectors": 2, "frequency_cm-1": 20, "speed_km_per_s": 3.5, "lifetime_ps": 42, "percent_of_heat": 2.1}, {"branch": 3, "at": "q = (0, 0, 1/7)", "equivalent_wavevectors": 2, "frequency_cm-1": 18, "speed_km_per_s": 3.5, "lifetime_ps": 49, "percent_of_heat": 2.0}, {"branch": 3, "at": "q = (1/5, 1/15, −1/7)", "equivalent_wavevectors": 4, "frequency_cm-1": 24, "speed_km_per_s": 3.2, "lifetime_ps": 29, "percent_of_heat": 1.8}, {"branch": 3, "at": "q = (1/5, 1/15, 0)", "equivalent_wavevectors": 4, "frequency_cm-1": 28, "speed_km_per_s": 3.5, "lifetime_ps": 21, "percent_of_heat": 1.7}, {"branch": 3, "at": "q = (0, 1/15, 1/7)", "equivalent_wavevectors": 4, "frequency_cm-1": 27, "speed_km_per_s": 3.4, "lifetime_ps": 19, "percent_of_heat": 1.4}, {"branch": 2, "at": "q = (0, 1/15, 1/7)", "equivalent_wavevectors": 4, "frequency_cm-1": 15, "speed_km_per_s": 2.0, "lifetime_ps": 53, "percent_of_heat": 1.3}, {"branch": 1, "at": "q = (1/5, 0, −1/7)", "equivalent_wavevectors": 2, "frequency_cm-1": 9, "speed_km_per_s": 1.7, "lifetime_ps": 120, "percent_of_heat": 1.2}, {"branch": 3, "at": "q = (1/5, 0, 0)", "equivalent_wavevectors": 2, "frequency_cm-1": 18, "speed_km_per_s": 3.6, "lifetime_ps": 28, "percent_of_heat": 1.1}], "heat_capacity_weighted_anharmonic_linewidth_percent_of_frequency": 3.1, "cubic_forces_at_classical_thermal_displacements_percent_of_harmonic": 30, "four_phonon_percent_of_heat_carrying_phonons_scattering": 11, "tunnelling_percent_of_conductivity": 7}, "structure": {"cell": {"a": 15.287, "b": 3.882, "c": 10.135, "beta": 117.94}, "sites": [["Gd", "4i", 0.0939, 0, 0.4517], ["Gd", "4i", 0.3624, 0, 0.2073], ["Cl", "4i", 0.1578, 0, 0.0086], ["Cl", "4i", 0.266, 0, 0.3787], ["Cl", "4i", 0.4519, 0, 0.7671]], "relaxed_in": "r²SCAN+rVV10", "starting_structure": "a measured one from the Crystallography Open Database"}, "ground_state": {"method": "r²SCAN+rVV10", "program": "dft", "energy_above_hull_meV_per_atom": 0, "magnetic_order": "antiferromagnetic"}, "notes_on_the_results": {"notes": ["The force constants were fitted to the forces in 142 randomly displaced supercells, without the long-range forces of Born charges, which couldn't be calculated.", "The direction of the lowest principal value lies 26° from c.", "The conductivity would be 13% higher without four-phonon scattering, and 3% lower in the relaxation-time approximation.", "Our own correction for the longest sound waves, which phono3py's mesh samples poorly, gives 9% of the conductivity.", "The grains' walls are taken to scatter every phonon. The conductivity in grains includes 0.12 W/(m K) of tunnelling, which was calculated again with the walls' scattering added to the modes' widths. The values by axis within one grain include tunnelling.", "Tunnelling isn't calculated again for the mean values without four-phonon scattering and with one isotope of each element, but is held at 0.12 W/(m K).", "By the fitted force constants, the lowest optical mode at Γ is 67 cm⁻¹, moving the atoms mostly along b, with 80% of its kinetic energy on Gd (72% on Gd1) and 20% on Cl (13% on Cl3); and the lowest mode of the waves that double the cell, at q = (0, 0, 1/2), is 25 cm⁻¹, moving the atoms mostly along b, with 76% of its kinetic energy on Gd (47% on Gd1 and 29% on Gd2) and 24% on Cl (12% on Cl2). Under 40 cm⁻¹ the fit can be off by tens of cm⁻¹, and can hide a weak instability. A mode can be low because its atoms are heavy, so these shares needn't show which atom is held most loosely.", "A separate calculation of its harmonic spectrum, by frozen waves, found no imaginary mode at its own wavevectors.", "The remaining notes are on the crystal's structure and ground state.", "At its size, the gap in r²SCAN+rVV10 is typically 20 to 40% too narrow, by our tests, and can be under half the real one."]}, "run_times": {"this_property": ["Drawing of randomly displaced supercells: 2 s on 4 vCPUs (AMD EPYC).", "r²SCAN+rVV10 single point, 146 runs (spin-polarised): from 11 s (30 atoms, 2×2×2 k-mesh) to 1.9 min (50 atoms, 18 k-points) on 16 vCPUs, summing to 82 min.", "PBEsol single point, 2 runs (10 atoms, spin-polarised): 15 s (36 k-points) and 42 s (160 k-points) on 4 vCPUs (AMD EPYC).", "PBEsol relaxation (10 atoms, 81 k-points, spin-polarised, 6 steps): 17 s on 16 vCPUs (AMD EPYC).", "PBEsol single point with band energies, 3 runs (10 atoms, 160 k-points, spin-polarised): from 19 s (bands at 30 k-points) to 37 s (bands at 141 k-points) on 16 vCPUs (AMD EPYC), summing to 76 s.", "phono3py and FourPhonon, phonon Boltzmann transport with three-phonon scattering and randomly sampled four-phonon processes, after a fit of force constants to given forces (10 atoms, 1,050 three-phonon q-points): 7.7 min on 16 vCPUs (AMD EPYC).", "Together these used 24 vCPU-hours."]}}